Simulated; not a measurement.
{"formula": "GaAl2N3", "space_group": "Cc", "property": "band gap under pressure", "method": {"name": "r²SCAN, from cells of slightly less and more volume with the shape and atoms relaxed, at 0 K", "program": "dft", "known_error": "In our tests of r²SCAN on nine mostly stiff crystals without moments, the gap's dE/d ln V was on average 1.0 eV from the measured one and its dE/dP 7 meV per GPa, though a soft crystal's error per GPa can be many times that."}, "notes": ["The remaining notes are on the crystal's structure and ground state.", "The gap in r²SCAN is typically 20 to 30% too narrow, by our tests."], "caution": "Some of these results are doubtful; see the notes after them.", "values": {"gap_slope_with_pressure_meV_per_GPa": null, "gap_slope_with_log_volume_eV": null, "least_direct_gap_slope_with_log_volume_eV": -8.22, "hydrostatic_bulk_modulus_GPa": 206}, "structure": {"cell": {"a": 5.403, "b": 9.359, "c": 5.404, "beta": 109.48}, "sites": [["Ga", "4a", 0, 0.0844, 0], ["Al", "4a", 0, 0.2512, 0.4998], ["Al", "4a", 0.4993, 0.0831, 0.4998], ["N", "4a", 0.3692, 0.4123, 0.118], ["N", "4a", 0.3716, 0.245, 0.6281], ["N", "4a", 0.3837, 0.083, 0.1286]], "relaxed_in": "r²SCAN", "starting_structure": "a calculated one from the Alexandria database"}, "ground_state": {"method": "r²SCAN", "program": "dft", "energy_above_hull_meV_per_atom": 18, "band_gap_eV": 3.86, "magnetic_order": "none"}, "notes_on_the_results": {"notes": ["With 2% less and more volume (steps of 0.02 in ln V), and the shape and atoms relaxed, the pressure changes by +4.28 and −3.95 GPa, which is a bulk modulus of 206 GPa. Each 1% of volume changes a by 0.33%, b by 0.34% and c by 0.33%, and the angles too.", "The r²SCAN gap changes by +88 meV when squeezed and by −164 meV when stretched. Those make no single slope, as the bottom of the conduction bands moves to another k-point when squeezed. The squeezed side alone gives a dE/d ln V of −4.39 eV and the stretched side −8.18, and neither counts as a result.", "The least direct gap changes by +165 meV when squeezed and by −164 meV when stretched, so its dE/d ln V is −8.22 eV and its dE/dP is 39.9 meV per GPa.", "The remaining notes are on the crystal's structure and ground state.", "Another structure of this formula, one from the Materials Project in space group Cm, lies 12 meV per atom below the crystal."]}, "run_times": {"this_property": ["r²SCAN relaxation in a fixed cell, 7 runs (12 atoms, 288 k-points): from 10 s (2 steps) to 21 s (4 steps) on 16 vCPUs (AMD EPYC), summing to 1.8 min.", "r²SCAN single point with band energies, 3 runs (12 atoms): from 12 s (84 k-points, bands at 72 k-points) to 13 s (80 k-points, bands at 80 k-points) on 4 vCPUs (AMD EPYC), summing to 38 s.", "Together these used 31 vCPU-minutes."]}}